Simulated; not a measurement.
{"formula": "Sn3Ge", "space_group": "P-4m2", "property": "electron–phonon coupling and superconductivity", "method": {"name": "Harmonic phonons and their coupling to the electrons by linear response in PBEsol, with spin–orbit coupling, and then the isotropic Eliashberg equations, with an assumed μ* of 0.13, the conventional value (arXiv:cond-mat/9604124), which we take at the phonons' root mean square energy", "program": "dft", "known_error": "In our tests on 11 heavy superconductors it gave 0.4 to 3.4 times the measured transition temperatures, and typically 0.8 times."}, "notes": ["The mesh of phonons stands for a supercell 13 Å wide. The electrons' smearing of 0.4 eV, with which the phonons were calculated, can hide a weak charge-density wave.", "A transition temperature of zero means that none was found down to 0.1 K.", "It's in PBEsol since the DFT code's linear response in r²SCAN doesn't take spin–orbit coupling.", "The remaining notes are on the crystal's structure and ground state.", "r²SCAN puts grey tin, the reference for Sn, about 0.1 eV per atom too far below white tin, the metal (against the real difference in Mehl et al., arXiv:2010.07168). So a metal's formation energy can be about 0.1 eV too high for each Sn atom, as our fit to measured intermetallics also finds, with a wide scatter. That changes its energy above the hull only where elemental Sn is a competing phase."], "caution": "Some of these results are doubtful; see the notes after them.", "structure": {"cell": {"a": 4.486, "c": 6.37}, "sites": [["Sn", "1a", 0, 0, 0], ["Sn", "2g", 0, 0.5, 0.266], ["Ge", "1c", 0.5, 0.5, 0.5]], "relaxed_in": "r²SCAN", "starting_structure": "an ordered model of a disordered alloy, made by putting other elements into a structure from the Materials Project or the Crystallography Open Database and relaxing it with the learned potential PET-OMat"}, "values": {"electron_phonon_coupling_lambda": 0.05, "lambda_by_the_element_that_moves": {"Sn": 0.04, "Ge": 0.01}, "three_lowest_branches_share_of_lambda_percent": 33, "most_strongly_coupled_share_of_the_zone_that_gives_half_of_lambda_percent": 7, "superconducting_temperature_K": 0.0, "superconducting_temperature_at_other_mu_star_K": {"0.10": 0, "0.16": 0}, "superconducting_temperature_anisotropic_K": 0.0, "sommerfeld_coefficient_with_phonon_enhancement_mJ_per_K2_per_mol_of_formula_units": 0.72, "states_of_both_spins_at_fermi_level_per_eV_per_atom": 0.07, "plasma_energy_eV": 1.5, "root_mean_square_fermi_speed_1e6_m_per_s": 0.62, "coupling_weighted_logarithmic_mean_phonon_energy_meV": 10, "coupling_weighted_root_mean_square_phonon_energy_meV": 17, "lambda_times_mean_square_phonon_energy_meV2": 15, "phonon_energy_below_which_half_of_lambda_lies_meV": 15, "highest_phonon_energy_meV": 26}, "ground_state": {"method": "r²SCAN", "program": "dft", "energy_above_hull_meV_per_atom": 40, "magnetic_order": "none"}, "notes_on_the_results": {"notes": ["The values aren't for the structure given, but for the one to which it relaxes again in PBEsol without spin–orbit coupling, where its volume is 1.0% smaller.", "With an eighth of the points on the mesh for the Fermi surface, λ comes out 3% higher. The full mesh's density of states is within 3% of the converged one. The phonons' own mesh wasn't refined. The phonons were calculated directly at only some of the wavevectors that would double the primitive cell, so an instability there could be missed. They are only interpolated at q = (0.5, 0, 0), q = (0.5, 0, 0.5), q = (0.5, 0.5, 0) and q = (0.5, 0.5, 0.5) in the reciprocal axes of the cell that is given."]}, "run_times": {"this_property": ["PBEsol single point (4 atoms, 64 k-points): 3 s on 4 vCPUs (AMD EPYC).", "PBEsol relaxation (4 atoms, 294 k-points, 5 steps): 11 s on 4 vCPUs (AMD EPYC).", "PBEsol relaxation (4 atoms, 1,694 k-points, 5 steps): 12 s on 16 vCPUs (AMD EPYC).", "PBEsol+SOC DFPT electron–phonon coupling with its ground state, Boltzmann resistivity and Eliashberg equations (4 atoms, 486 k-points, 18-point q-mesh, 9,216-point fine k- and q-mesh): 38 min on 60 vCPUs (Intel Xeon).", "Together these used 38 vCPU-hours."]}}